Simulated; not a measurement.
{"series": "Guests put into the same voids of amorphous Ta₅₀C₂₅N₂₅, in which only the guest changes", "guest": "Pt", "host": "amorphous Ta₅₀C₂₅N₂₅", "what": "One extra Pt atom, put in turn into each cell's roomiest void and the roomiest that lies 4.5 Å or more from that, and the lowest way that was found out of the place in which it comes to rest. That can be the site of a host atom, which it has pushed away. These are single hops, often uphill or with neighbours moving too, and not a path across the film.", "method": "Plane-wave PAW DFT in our DFT code, in neutral cells at the host's own lattice, with a Gaussian smearing of 0.1 eV and no vibrational terms. r²SCAN relaxed the atoms to about 0.025 eV/Å, and ran climbing-image elastic bands to 0.06, at the one k-point (¼, ¼, ¼) and without the program's default test that a top has only one unstable direction. Its energies are single points with a search for lower electronic states, on a shifted 2×2×2 mesh, with a smooth cutoff centred on 570 eV, and are extrapolated to no smearing. PBEsol and RPBE have the same structures, scaled to the host's volume in that functional, with no relaxation or search of their own, so a very low barrier can come out negative. They start from r²SCAN's state, or for a foreign guest from V to Ni afresh, with a moment on it.", "search": "The learned potential PET-MAD-S 1.6 let the guest fall, up to six times, to any lower state that it found within 2 Å or behind a barrier under 0.3 eV. It then pulled it in up to 16 directions until it rested in a well 2 Å or more away, and relaxed up to six of those paths. r²SCAN ran up to four of the lowest. From r²SCAN's start, another learned potential then made bands to up to 32 points around the guest, and r²SCAN ran up to three of the lowest. Where r²SCAN met a lower start, both searches proposed again from there, for up to six rounds in all. r²SCAN's lowest band from the last start that moves the guest 1.8 Å or more is given, with any that ends in a well preferred.", "definitions": "The solution energy is the cell's with the guest, less the host's and that of an atom of the guest's element. Where the host relaxed to a lower state once the guest was taken out, that state is the reference (host_settled_by_eV). The barrier is the path's top over its start, and the top over the element is the sum of those two. Any settling of the glass along the path counts in its top and end. Where the guest's resting place includes the chief moves of a still lower state, which the same cell reached once a guest was taken out in another run, that one is the reference (host_settled_in_another_run_by_eV). An element's reference is its crystal, relaxed in each functional: face-centred cubic Pt. A rate is (kT/h) exp(−barrier/kT), with that prefactor assumed, for a guest that is already at the start. It ignores the hop back, and so is no rate of diffusion. Neighbours lie within 0.45 Å of the sum of the two covalent radii. Charges and volumes are Bader's, and are null where the program warned of unstable basins at or beside the guest, and for Be, whose charges proved erratic. Moments are Hirshfeld's, and in a host that is otherwise no magnet a small one on the cell alone may be an artefact. atoms_near lists those within 3.6 Å of the guest, by their x, y and z from it in Å. band is at the one k-point, and gives each image's distance of the guest from its start in Å, and its energy in eV. Of the other bands, an unfinished one was usually stopped as too high, so its top is no saddle, and one to no well ends under 0.05 eV below its top. band's_warnings are the program's own codes. estimated_change_at_a_relaxed_volume_eV comes from the pressures and the bulk modulus, and isn't included in any value.", "lab_check": "This missed its check. It rests on three loose measurements of Cu's activation energy, with a mark of 25% on average. The last probably includes the energy of solution, and our mean top over the element is 58% under it. We found no value that we could use for amorphous Ta–N, Ta–Si–N, Ti–Si–N, W–N or a carbide. In 32 scored cases in metallic glasses the same barrier was on average 53% off, and too low in all. So these single hops' barriers and rates shouldn't be taken for those of long-range diffusion. No solution energy was checked.", "known_errors": "Sites differ, so in nitrides and carbides a case's mean solution energy has a standard error of about 0.24 eV (34% of its typical size), and its mean barrier one of 0.23 eV (18%). In other hosts those are 0.16 eV (26%) and 0.18 eV (16%). A missed path leaves a barrier too high, and a missed site leaves a solution energy too high and usually its barrier too low. A settling of the glass that no run exposed counts as binding, and leaves a solution energy too low. The later rounds of the search lowered the first round's top by over 0.1 eV in 161 of 791 voids. In 5% of hops the motion across the top is chiefly the host's, so the barrier of the guest's own step may differ. In 15 cases, a search twice as hard from another seed moved 90 solution energies by a mean of 0.24 eV (31% of their mean size): 22 down and 14 up by over 0.1 eV, and at worst by 2.0. It moved 88 barriers by a mean of 0.29 eV (22% of their mean size): 22 down and 24 up by over 0.1 eV, and at worst by 2.5. It moved those 15 cases' mean barriers by a mean of 0.16 eV (12% of their mean size). Going from the one k-point to the mesh moved 1309 barriers of voids and vacancies by a mean of 0.05 eV (5% of their mean size), and a 3×3×3 mesh then moved 16 voids' barriers by a mean of 0.02 eV (1% of their mean size). VASP's r²SCAN, on the same structures, differed from 23 barriers by a mean of 0.005 eV (0.5% of their mean size). The test of a top's order left 13 voids' barriers unchanged, 12 of them in metallic glasses. Three more, in trial cells of nitrides, gave no comparison, as the repeat found a lower start. No larger cell was tried.", "the_host": {"cells": "3 periodic cells with no surface, chosen from four or five for a low energy and no strong Bragg peak, though so small a cell can be partly ordered or demixed. Learned potentials quenched them from the melt (NEP89, under 1 GPa, at about 800 K/ps; PET-MAD-S 1.6 at about 400 K/ps), with springs to keep hot anions from pairing. The learned PET-MAD-S 1.6 annealed each briefly and kept whichever of 370 or more local disturbances, swaps of unlike atoms among them, lowered it, and r²SCAN relaxed it to about zero stress. Such a glass can still settle further, and a deposited film can be more porous, less pure or crystalline.", "atoms_in_a_cell": {"C": 28, "N": 28, "Ta": 56}, "in_r²SCAN_without_spin": {"density_g_cm3": 13.26, "one_cell's_rough_bulk_modulus_GPa": 240, "states_at_the_Fermi_level_per_eV_and_atom": 0.29, "mean_Bader_charges_e": {"C": -1.75, "N": -1.7, "Ta": 1.73}}}, "over_the_voids": {"solution_energy_eV": {"count": 6, "mean": {"PBEsol": 0.1, "RPBE": 0.3}, "r²SCAN's_range": [-0.62, 1.05], "r²SCAN's_standard_error": 0.24, "methods'_agreement_beyond_0.05_eV": {"on_each_member's_sign": {"agree": 6, "disagree": 0}, "on_each_pair's_order": {"agree": 14, "disagree": 0, "too_close_to_tell": 1}}}, "barrier_eV": {"count": 6, "mean": {"r²SCAN": 1.74, "PBEsol": 1.63, "RPBE": 1.57}, "r²SCAN's_range": [1.16, 2.35], "r²SCAN's_standard_error": 0.17, "methods'_agreement_beyond_0.05_eV": {"on_each_member's_sign": {"agree": 6, "disagree": 0}, "on_each_pair's_order": {"agree": 15, "disagree": 0}}}, "top_over_the_element_eV": {"count": 6, "mean": {"r²SCAN": 2.01, "PBEsol": 1.73, "RPBE": 1.86}, "r²SCAN's_range": [1.04, 3.4], "r²SCAN's_standard_error": 0.35, "methods'_agreement_beyond_0.05_eV": {"on_each_member's_sign": {"agree": 6, "disagree": 0}, "on_each_pair's_order": {"agree": 15, "disagree": 0}}}}, "voids": [{"cell": 1, "doubts": ["Some of these results are doubtful; see the notes after them."], "solution_energy_eV": {"r²SCAN": 0.53, "RPBE": 0.53}, "barrier_eV": {"r²SCAN": 1.16, "PBEsol": 1.02, "RPBE": 1.01}, "top_over_the_element_eV": {"r²SCAN": 1.69, "PBEsol": 1.3, "RPBE": 1.55}, "end_over_start_eV": {"r²SCAN": -0.35, "PBEsol": -0.57}, "log10_of_the_hop's_rate_per_s": {"100 °C": {"r²SCAN": -2.8, "PBEsol": -0.9, "RPBE": -0.8, "spread": 2.0}, "400 °C": {"r²SCAN": 4.5, "PBEsol": 5.5, "RPBE": 5.6, "spread": 1.1}}, "in_r²SCAN": {"start's_distance_from_the_void_Å": 0.6, "at_the_start": {"neighbours": {"C": {"count": 1, "shortest_Å": 2.05, "mean_Å": 2.05}, "Ta": {"count": 9, "shortest_Å": 2.63, "mean_Å": 2.94}}, "charge_e": -0.87, "volume_Å³": 19.1, "moment_μB": 0.0, "atoms_near": "C 0.73 -1.45 1.25; C 1.62 0.11 -2.04; Ta 2.27 -1.28 -0.34; Ta -1.21 -0.47 2.29; N -2.44 0.67 0.79; Ta 0.58 1.98 -1.67; Ta -1.09 2.31 1.12; N -1.22 0.40 -2.57; Ta 0.09 -1.37 -2.53; Ta -2.42 1.28 -1.24; N -1.76 -2.14 -1.29; Ta -0.58 -3.03 0.68; N 0.16 1.49 2.85; Ta 1.63 -0.12 2.89; C 2.93 0.65 1.54; C 0.52 3.34 0.22; N 1.45 -2.66 -1.56; Ta -3.18 -1.28 0.18"}, "host_atoms_displaced_over_1_Å_at_the_start": {}, "rise_in_the_cell's_pressure_on_insertion_GPa": 1.49, "estimated_change_at_a_relaxed_volume_eV": {"solution_energy": -0.05, "barrier": -0.02}, "at_the_top": {"neighbours": {"C": {"count": 1, "shortest_Å": 2.02, "mean_Å": 2.02}, "Ta": {"count": 7, "shortest_Å": 2.63, "mean_Å": 2.84}}, "charge_e": -0.88, "volume_Å³": 20.1, "moment_μB": 0.0, "atoms_near": "C -0.28 -1.99 0.24; Ta 1.30 -1.94 -1.19; Ta -0.48 1.34 -2.29; Ta 0.78 2.36 1.15; N -0.78 1.24 2.35; Ta -2.04 -1.01 1.63; Ta -2.06 1.83 0.51; C 2.22 0.93 1.51; C 0.60 -0.48 -2.75; Ta 0.83 -0.24 2.75; C -0.55 2.93 -0.42; C 2.86 1.06 0.27; N -3.19 0.04 0.07; Ta 2.34 0.62 -2.28; N -0.71 -1.67 3.06"}, "moving_most_across_the_top": "C, 2.8 Å from the guest", "at_the_end": {"neighbours": {"C": {"count": 2, "shortest_Å": 2.1, "mean_Å": 2.11}, "Ta": {"count": 6, "shortest_Å": 2.6, "mean_Å": 2.82}}, "charge_e": -0.79, "volume_Å³": 20.5, "moment_μB": 0.0}, "jump_Å": 2.76, "neighbours_left_behind": 6, "other_atoms_that_moved_over_1_Å": ["C 2.4", "Ta 1.3", "N 1.0"], "band": [[0.0, 0.0], [0.7, 0.45], [1.3, 0.38], [1.3, 1.15], [1.3, -0.13], [2.4, -0.18], [2.8, -0.33]], "other_bands'_tops_eV": ["1.49", "3.03 (unfinished)", "4.23 (unfinished)"], "moved_with_spin": false, "rise_in_the_cell's_pressure_from_start_to_top_GPa": 0.3}, "notes_on_the_results": {"doubts": ["The motion across the top is chiefly that of other atoms, so the barrier of the hopping atom's own step may differ."]}}, {"cell": 1, "doubts": ["Some of these results are doubtful; see the notes after them."], "solution_energy_eV": {"r²SCAN": -0.62, "PBEsol": -0.76, "RPBE": -0.52}, "barrier_eV": {"r²SCAN": 1.67, "PBEsol": 1.39, "RPBE": 1.44}, "top_over_the_element_eV": {"r²SCAN": 1.04, "PBEsol": 0.63, "RPBE": 0.92}, "end_over_start_eV": {"r²SCAN": 1.58, "PBEsol": 1.27, "RPBE": 1.37}, "log10_of_the_hop's_rate_per_s": {"100 °C": {"r²SCAN": -9.6, "PBEsol": -5.9, "RPBE": -6.5, "spread": 3.7}, "400 °C": {"r²SCAN": 0.7, "PBEsol": 2.7, "RPBE": 2.4, "spread": 2.0}}, "host_settled_by_eV": {"r²SCAN": 1.11}, "in_r²SCAN": {"start's_distance_from_the_void_Å": 1.4, "at_the_start": {"neighbours": {"C": {"count": 1, "shortest_Å": 2.35, "mean_Å": 2.35}, "Ta": {"count": 9, "shortest_Å": 2.56, "mean_Å": 2.95}}, "charge_e": -1.1, "volume_Å³": 20.8, "moment_μB": 0.0}, "host_atoms_displaced_over_1_Å_at_the_start": {"C": 1, "N": 2, "Ta": 2}, "rise_in_the_cell's_pressure_on_insertion_GPa": 1.26, "estimated_change_at_a_relaxed_volume_eV": {"solution_energy": 0.0, "barrier": -0.01}, "at_the_top": {"neighbours": {"C": {"count": 1, "shortest_Å": 2.06, "mean_Å": 2.06}, "N": {"count": 1, "shortest_Å": 2.12, "mean_Å": 2.12}, "Ta": {"count": 10, "shortest_Å": 2.64, "mean_Å": 3.02}}, "charge_e": -0.67, "volume_Å³": 19.5, "moment_μB": 0.0, "atoms_near": "C 1.23 -0.96 1.34; N -1.04 1.84 0.15; Ta -0.04 -2.55 0.72; Ta 0.42 2.27 -1.40; Ta -0.49 0.00 2.73; N -1.48 -2.28 -0.76; Ta 2.13 0.94 1.71; N -1.01 1.09 -2.51; Ta -2.73 -1.13 0.49; N 1.94 2.31 0.17; Ta -2.52 1.31 -1.07; Ta -1.75 -0.96 -2.35; Ta 2.85 -1.53 -0.01; N -1.83 -1.60 2.28; Ta 0.03 3.03 1.43; Ta 0.91 0.16 -3.33"}, "moving_most_across_the_top": "N, 2.1 Å from the guest", "at_the_end": {"neighbours": {"C": {"count": 1, "shortest_Å": 2.12, "mean_Å": 2.12}, "N": {"count": 1, "shortest_Å": 2.38, "mean_Å": 2.38}, "Ta": {"count": 8, "shortest_Å": 2.66, "mean_Å": 2.87}}, "charge_e": -0.83, "volume_Å³": 20.1, "moment_μB": 0.0}, "jump_Å": 1.99, "neighbours_left_behind": 5, "other_atoms_that_moved_over_1_Å": ["N 1.2", "N 1.0"], "band": [[0.0, 0.0], [0.1, 0.09], [0.5, 0.43], [0.8, 0.81], [1.1, 1.38], [1.4, 1.77], [1.7], [2.0, 1.72]], "other_bands'_tops_eV": ["2.17", "3.41", "3.63 (unfinished)", "3.64 (unfinished)", "4.37 (unfinished)"], "moved_with_spin": false, "rise_in_the_cell's_pressure_from_start_to_top_GPa": 0.42}, "notes_on_the_results": {"doubts": ["The host settled by 1.1 eV around this guest, so its cell is no longer quite the one that other guests met."]}}, {"cell": 2, "solution_energy_eV": {"r²SCAN": 0.55, "PBEsol": 0.5, "RPBE": 0.54}, "barrier_eV": {"r²SCAN": 1.86, "PBEsol": 1.88, "RPBE": 1.66}, "top_over_the_element_eV": {"r²SCAN": 2.42, "PBEsol": 2.38, "RPBE": 2.2}, "end_over_start_eV": {"r²SCAN": 1.15, "PBEsol": 1.08, "RPBE": 1.0}, "log10_of_the_hop's_rate_per_s": {"100 °C": {"r²SCAN": -12.3, "PBEsol": -12.5, "RPBE": -9.5, "spread": 3.0}, "400 °C": {"r²SCAN": -0.8, "PBEsol": -0.9, "RPBE": 0.7, "spread": 1.6}}, "in_r²SCAN": {"start's_distance_from_the_void_Å": 1.4, "at_the_start": {"neighbours": {"C": {"count": 2, "shortest_Å": 2.12, "mean_Å": 2.12}, "Ta": {"count": 8, "shortest_Å": 2.39, "mean_Å": 2.88}}, "charge_e": -0.93, "volume_Å³": 19.9, "moment_μB": 0.0, "atoms_near": "C 0.50 2.01 -0.44; C 1.37 -0.56 1.52; Ta -1.22 -1.33 -1.57; Ta 1.82 1.62 1.12; Ta 2.52 -1.17 -0.16; Ta -0.96 1.93 -1.92; Ta 0.38 -2.48 1.48; Ta -2.34 -0.82 1.52; N -1.44 0.86 2.51; Ta 1.99 1.45 -1.98; N -0.38 -3.10 -0.55; N -2.16 0.31 -2.44; Ta 0.24 -0.14 3.30; C -2.42 2.24 -0.30; N -2.97 -1.45 -0.54"}, "host_atoms_displaced_over_1_Å_at_the_start": {"C": 1}, "rise_in_the_cell's_pressure_on_insertion_GPa": 2.6, "estimated_change_at_a_relaxed_volume_eV": {"solution_energy": -0.02, "barrier": -0.19}, "at_the_top": {"neighbours": {"C": {"count": 1, "shortest_Å": 2.14, "mean_Å": 2.14}, "Ta": {"count": 7, "shortest_Å": 2.53, "mean_Å": 2.81}}, "charge_e": -1.15, "volume_Å³": 21.3, "moment_μB": 0.0, "atoms_near": "C -0.24 -0.19 2.12; Ta 1.54 -1.47 1.36; C -1.31 2.22 0.06; Ta 0.30 2.09 -1.54; Ta 0.00 2.04 1.67; Ta -2.49 -0.55 -0.77; N 0.44 -2.33 -1.26; Ta 0.24 -0.83 -2.60; Ta -1.36 -2.00 2.01; N -2.14 -2.50 0.04; Ta 2.94 1.51 0.68; N 1.32 0.97 -3.01; C -1.86 -1.13 -2.67"}, "moving_most_across_the_top": "C, 2.6 Å from the guest", "at_the_end": {"neighbours": {"C": {"count": 2, "shortest_Å": 2.13, "mean_Å": 2.24}, "N": {"count": 1, "shortest_Å": 2.16, "mean_Å": 2.16}, "Ta": {"count": 7, "shortest_Å": 2.61, "mean_Å": 2.89}}, "charge_e": -0.66, "volume_Å³": 19.2, "moment_μB": 0.0}, "jump_Å": 2.27, "neighbours_left_behind": 3, "other_atoms_that_moved_over_1_Å": ["C 1.7", "Ta 1.7", "C 1.4", "C 1.1", "N 1.1"], "band": [[0.0, 0.0], [0.9, 0.43], [1.1, 1.47], [1.3, 1.6], [1.9, 1.87], [2.1, 1.61], [2.3, 1.16]], "other_bands'_tops_eV": ["2.55", "2.65", "2.96 (unfinished)", "3.04 (unfinished)", "3.43 (unfinished)"], "moved_with_spin": false, "rise_in_the_cell's_pressure_from_start_to_top_GPa": 2.06}}, {"cell": 2, "solution_energy_eV": {"PBEsol": 0.2, "RPBE": 0.34}, "barrier_eV": {"PBEsol": 2.0, "RPBE": 1.77}, "top_over_the_element_eV": {"PBEsol": 2.2, "RPBE": 2.1}, "end_over_start_eV": {"PBEsol": 1.79, "RPBE": 1.6}, "log10_of_the_hop's_rate_per_s": {"100 °C": {"r²SCAN": -13.6, "PBEsol": -14.2, "RPBE": -11.0, "spread": 3.2}, "400 °C": {"r²SCAN": -1.5, "PBEsol": -1.8, "RPBE": -0.1, "spread": 1.7}}, "in_r²SCAN": {"start's_distance_from_the_void_Å": 0.3, "at_the_start": {"neighbours": {"C": {"count": 1, "shortest_Å": 2.44, "mean_Å": 2.44}, "N": {"count": 1, "shortest_Å": 2.37, "mean_Å": 2.37}, "Ta": {"count": 8, "shortest_Å": 2.56, "mean_Å": 2.83}}, "charge_e": -1.06, "volume_Å³": 19.0, "moment_μB": 0.0, "atoms_near": "N -0.23 0.13 2.36; C -1.70 -0.48 -1.69; Ta 2.14 -1.11 -0.84; Ta -2.19 -1.35 0.32; Ta -1.60 1.65 -1.21; Ta 1.16 1.64 1.75; N 2.43 -0.30 1.26; Ta 1.39 2.08 -1.36; Ta 0.20 -0.50 -2.85; C -0.06 2.92 0.21; N -0.68 -2.45 1.66; Ta 1.23 -1.59 2.29; N 0.77 -2.41 -1.93; C -0.09 1.82 -2.78; C -1.51 2.93 0.69; Ta 0.14 -3.40 -0.16; C -1.80 -1.46 -2.74"}, "host_atoms_displaced_over_1_Å_at_the_start": {}, "rise_in_the_cell's_pressure_on_insertion_GPa": 2.0, "estimated_change_at_a_relaxed_volume_eV": {"solution_energy": 0.0, "barrier": -0.05}, "at_the_top": {"neighbours": {"C": {"count": 2, "shortest_Å": 2.17, "mean_Å": 2.36}, "N": {"count": 1, "shortest_Å": 2.24, "mean_Å": 2.24}, "Ta": {"count": 7, "shortest_Å": 2.53, "mean_Å": 2.92}}, "charge_e": -0.61, "volume_Å³": 19.2, "moment_μB": 0.0, "atoms_near": "C 1.30 1.41 -1.02; N 1.23 -1.31 1.34; Ta -0.11 0.18 -2.52; C -2.32 0.91 0.53; Ta -1.46 -0.21 2.18; Ta 2.59 0.24 0.74; N -1.70 -2.08 1.05; Ta -0.61 -2.72 -0.84; C 0.60 2.67 -1.03; Ta -2.77 -0.90 -0.49; C -0.56 3.15 -0.27; N -2.32 0.05 -2.26; Ta 1.21 2.86 1.00; C 1.75 1.41 2.40; Ta -2.44 1.98 -1.37; C -0.24 -1.85 -2.89"}, "moving_most_across_the_top": "the guest", "at_the_end": {"neighbours": {"C": {"count": 2, "shortest_Å": 2.13, "mean_Å": 2.14}, "Ta": {"count": 8, "shortest_Å": 2.55, "mean_Å": 2.92}}, "charge_e": -0.63, "volume_Å³": 18.6, "moment_μB": 0.0}, "jump_Å": 2.9, "neighbours_left_behind": 7, "other_atoms_that_moved_over_1_Å": ["C 1.5", "Ta 1.3", "C 1.2"], "band": [[0.0, 0.0], [0.0, 0.16], [0.1, 0.24], [0.2, 1.27], [0.3, 1.74], [0.2, 1.55], [0.1, 1.0], [0.9, 1.63], [1.7, 1.8], [2.3, 2.11], [2.9, 1.93]], "other_bands'_tops_eV": ["4.11 (unfinished)", "4.45 (unfinished)", "5.09 (unfinished)"], "moved_with_spin": false, "rise_in_the_cell's_pressure_from_start_to_top_GPa": 0.98}}, {"cell": 3, "doubts": ["Some of these results are doubtful; see the notes after them."], "solution_energy_eV": {"r²SCAN": -0.13, "PBEsol": -0.33, "RPBE": -0.06}, "barrier_eV": {"r²SCAN": 1.41, "PBEsol": 1.17, "RPBE": 1.34}, "top_over_the_element_eV": {"r²SCAN": 1.29, "PBEsol": 0.85, "RPBE": 1.28}, "end_over_start_eV": {"r²SCAN": 1.35, "PBEsol": 1.07, "RPBE": 1.31}, "log10_of_the_hop's_rate_per_s": {"100 °C": {"r²SCAN": -6.2, "PBEsol": -3.0, "RPBE": -5.1, "spread": 3.2}, "400 °C": {"r²SCAN": 2.6, "PBEsol": 4.4, "RPBE": 3.1, "spread": 1.8}}, "host_settled_by_eV": {"r²SCAN": 0.38}, "in_r²SCAN": {"start's_distance_from_the_void_Å": 0.3, "at_the_start": {"neighbours": {"C": {"count": 2, "shortest_Å": 2.14, "mean_Å": 2.21}, "N": {"count": 1, "shortest_Å": 2.5, "mean_Å": 2.5}, "Ta": {"count": 10, "shortest_Å": 2.59, "mean_Å": 2.96}}, "charge_e": -0.73, "volume_Å³": 17.8, "moment_μB": 0.0}, "host_atoms_displaced_over_1_Å_at_the_start": {"N": 1}, "rise_in_the_cell's_pressure_on_insertion_GPa": 1.68, "estimated_change_at_a_relaxed_volume_eV": {"solution_energy": -0.04, "barrier": 0.03}, "at_the_top": {"neighbours": {"C": {"count": 1, "shortest_Å": 2.3, "mean_Å": 2.3}, "Ta": {"count": 8, "shortest_Å": 2.58, "mean_Å": 2.92}}, "charge_e": -0.85, "volume_Å³": 20.5, "moment_μB": 0.0, "atoms_near": "C -1.58 0.39 1.62; N 2.03 0.88 1.23; Ta -1.28 -1.86 1.24; N 1.14 -1.63 -1.93; N -0.56 2.67 0.56; Ta -1.12 2.18 -1.39; Ta 2.66 -0.79 -0.58; Ta 0.17 1.67 2.35; Ta -2.90 0.04 -0.30; Ta 0.81 0.21 -2.85; Ta 1.74 -0.87 2.31; N 2.36 1.00 -1.66; C -1.15 -3.04 -0.57; C -2.33 0.64 -2.26; Ta 0.97 -3.20 -0.41"}, "moving_most_across_the_top": "Ta, 2.9 Å from the guest", "at_the_end": {"neighbours": {"C": {"count": 1, "shortest_Å": 2.26, "mean_Å": 2.26}, "N": {"count": 1, "shortest_Å": 2.19, "mean_Å": 2.19}, "Ta": {"count": 7, "shortest_Å": 2.65, "mean_Å": 2.9}}, "charge_e": -0.71, "volume_Å³": 20.7, "moment_μB": 0.0}, "jump_Å": 2.21, "neighbours_left_behind": 8, "other_atoms_that_moved_over_1_Å": ["Ta 2.3"], "band": [[0.0, 0.0], [0.2, 0.32], [0.4, 0.73], [0.7, 0.64], [1.1, 0.51], [1.5, 0.62], [1.7, 1.08], [1.8, 1.54], [1.9, 1.45], [2.2, 1.41]], "other_bands'_tops_eV": ["1.63", "2.34", "1.50 (to no well)", "2.37 (unfinished)", "2.48 (unfinished)", "2.49 (unfinished)"], "moved_with_spin": false, "rise_in_the_cell's_pressure_from_start_to_top_GPa": -0.72}, "notes_on_the_results": {"doubts": ["The host settled by 0.4 eV around this guest, so its cell is no longer quite the one that other guests met."]}}, {"cell": 3, "took_the_site_of_a_host_atom": "Ta", "solution_energy_eV": {"r²SCAN": 1.05, "PBEsol": 0.72, "RPBE": 0.95}, "barrier_eV": {"r²SCAN": 2.35, "PBEsol": 2.29, "RPBE": 2.19}, "top_over_the_element_eV": {"r²SCAN": 3.4, "PBEsol": 3.02, "RPBE": 3.14}, "end_over_start_eV": {"r²SCAN": 1.94, "RPBE": 1.69}, "log10_of_the_hop's_rate_per_s": {"100 °C": {"r²SCAN": -18.8, "PBEsol": -18.1, "RPBE": -16.7, "spread": 2.1}, "400 °C": {"r²SCAN": -4.4, "PBEsol": -4.0, "RPBE": -3.3, "spread": 1.1}}, "host_settled_in_another_run_by_eV": {"r²SCAN": 0.42}, "in_r²SCAN": {"start's_distance_from_the_void_Å": 1.8, "at_the_start": {"neighbours": {"C": {"count": 1, "shortest_Å": 2.03, "mean_Å": 2.03}, "Ta": {"count": 8, "shortest_Å": 2.77, "mean_Å": 3.06}}, "charge_e": -0.67, "volume_Å³": 21.4, "moment_μB": 0.0, "atoms_near": "C -1.95 -0.56 -0.10; N 0.58 -2.32 -0.87; Ta -0.30 2.75 0.16; C 1.74 2.08 0.58; Ta 1.55 -2.16 0.96; N 1.31 0.17 -2.66; Ta 2.59 0.96 -1.13; Ta -0.78 1.17 -2.64; Ta -1.35 -2.81 -0.19; N 1.33 -0.86 2.72; Ta 2.61 0.47 1.75; Ta -2.87 1.41 0.05; N -1.81 2.19 1.60; N -1.92 2.41 -1.26; Ta -1.07 -1.77 2.70"}, "host_atoms_displaced_over_1_Å_at_the_start": {"N": 3, "Ta": 1}, "rise_in_the_cell's_pressure_on_insertion_GPa": 1.71, "estimated_change_at_a_relaxed_volume_eV": {"solution_energy": -0.03, "barrier": -0.13}, "at_the_top": {"neighbours": {"N": {"count": 2, "shortest_Å": 2.02, "mean_Å": 2.03}, "Ta": {"count": 7, "shortest_Å": 2.58, "mean_Å": 3.02}}, "charge_e": -0.18, "volume_Å³": 20.0, "moment_μB": 0.0}, "moving_most_across_the_top": "Ta, 2.6 Å from the guest", "at_the_end": {"neighbours": {"N": {"count": 2, "shortest_Å": 2.01, "mean_Å": 2.02}, "Ta": {"count": 7, "shortest_Å": 2.74, "mean_Å": 3.01}}, "charge_e": -0.22, "volume_Å³": 20.7, "moment_μB": 0.0}, "jump_Å": 2.26, "neighbours_left_behind": 5, "other_atoms_that_moved_over_1_Å": ["Ta 1.7", "N 1.2"], "band": [[0.0, 0.0], [0.6, 0.07], [0.6, 0.07], [0.1, 0.01], [0.3, 0.35], [0.3, 0.73], [1.0, 1.76], [1.6, 2.14], [1.9, 2.28], [2.3, 1.84]], "band's_warnings": ["neb_end_point"], "other_bands'_tops_eV": ["4.08 (unfinished)", "4.55 (unfinished)", "5.47 (unfinished)"], "moved_with_spin": false, "rise_in_the_cell's_pressure_from_start_to_top_GPa": 1.72}}], "run_times": ["a search for paths on the learned potential PET-MAD-S 1.6 (113 atoms): 5,165 s on 16 vCPUs (AMD EPYC).", "r²SCAN relaxations and elastic bands in our DFT code, for a guest in a void, 18 runs (113 atoms): 61 to 175 s each on one H100.", "searches for saddles and their ends with a learned potential, and not DFT, 10 runs (113 atoms): 53 to 207 s each on one shared H100.", "searches for lower electronic states, and single points in r²SCAN, PBEsol and RPBE, in our DFT code, 8 runs (112 to 113 atoms): 47 to 156 s each on one H100.", "a search for paths on the learned potential PET-MAD-S 1.6, 2 runs (113 atoms): 2,482 to 4,473 s each on 4 vCPUs (AMD EPYC).", "r²SCAN relaxation of an element's crystal in our DFT code (1 atoms): 10 s on 8 vCPUs (AMD EPYC).", "PBEsol relaxation of an element's crystal in our DFT code (1 atoms): 7 s on 8 vCPUs (AMD EPYC).", "RPBE relaxation of an element's crystal in our DFT code (1 atoms): 7 s on 8 vCPUs (AMD EPYC).", "searches for lower electronic states, and single points in r²SCAN, PBEsol and RPBE, in our DFT code, 3 runs (112 atoms): 1,654 to 2,278 s each on 16 vCPUs (AMD EPYC, Intel Xeon)."]}